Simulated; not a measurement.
{"formula": "Si", "crystal": "Si", "space_group": "Fd-3m", "property": "how much a point defect lowers the lattice thermal conductivity", "of": {"defect": "Tl on Si's site", "site": "8a (0.125, 0.125, 0.125)", "charge": -1, "unpaired_electrons": 0, "guest's_distance_from_that_site_in_r²SCAN_Å": 0.0, "masses_amu": {"Tl": 204.4, "Si": 28.1}, "1e20_per_cm3_as_percent_of_the_atoms": 0.2}, "series": ["Defects on Si's site in Si, at a charge of −1, as scatterers of heat", "Tl on Si's site in Si, at each charge, as a scatterer of heat", "Tl on Si's site in different crystals, at a charge of −1, as a scatterer of heat"], "method": {"programs": "VASP 6.6.1 for the forces, phono3py 4.13 for three-phonon scattering and the Boltzmann equation, FourPhonon 1.3 for four-phonon scattering, and our own scripts for the sum over the three lowest branches, isotope scattering (by Tamura's formula), relaxations, force constants and T-matrix", "steps": ["The defect's spin and starting structure were taken from a separate search of ours in VASP, among several structures. By that search's energies in r²SCAN, set against HSE06's band edges, this is its stable charge for Fermi levels from 0.29 to 1.14 eV above the valence-band top, in a gap of 1.14 eV.", "It was relaxed in r²SCAN in supercells of 64 and 216 sites, and from r²SCAN's structure in HSE06 and in PBEsol in 64, each at that method's own lattice constants, in a uniform background charge. Since one k-point can distort a defect in the small supercell, r²SCAN relaxed it there with 4 symmetric ones, and the force that one alone then leaves was taken out of the other two methods' relaxations. Its distances and stretching constants are given for the large supercell in r²SCAN, and for the small one in the other two.", "In each of those, force constants were calculated for the guest and its first neighbours, and for any far-moved or spin-bearing atoms and their neighbours, by moves of ±0.02 Å, with symmetry used for equivalent atoms. In r²SCAN's small supercell that was done for the nearest 17 atoms, out to about the second neighbours, and every method takes the outer ones' part from there. HSE06 and PBEsol take the change from the small supercell to the large one from r²SCAN. Further out, to about 11 Å, the change in the force constants comes from the defect's strain and the pure crystal's third-order constants.", "Each phonon's rate of scattering is the T-matrix's, which holds to all orders for one defect in an endless crystal (after Mingo and others, 2010). It's averaged over the defect's orientations, multiplied by the concentration, and added to the phonon's other rates. A rate that is given for a frequency is a weighted mean over the phonons within about 12% of it, each scaled to it as the fourth power (or within about 20% and as the square, for the pure crystal's). So near a sharp resonance it can be far from the rate at that very frequency. Mass and bonds interfere, so their separate parts don't add up to the whole. A resonance here is a frequency at which one scattering channel's phase shift rises through an odd multiple of π/2, where that channel scatters as strongly as it can. It may be sharp or very broad, and is counted only if the shift goes on by at least 0.1π before it falls back. The shifts are found with the crystal's spectrum smoothed over about 0.2% of its highest frequency, so a resonance that needs a sharper feature of that spectrum, such as a flat band's edge, isn't counted. In 200 tests on coarser grids of frequencies and wavevectors, 96% gave the same result within 3%. In the others the lowest resonance moved by up to 60%, or was found on only one grid.", "The pure crystal was relaxed in each method, at 0 K and with no thermal expansion. HSE06's was relaxed in r²SCAN with the hybrid's change in the forces and stress added, as found in a supercell of 64 atoms.", "Its harmonic force constants come from moving each atom by ±0.02 Å, in r²SCAN in a supercell of 216 atoms. HSE06's and PBEsol's are those, plus the method's own difference from r²SCAN in 64 atoms. Each supercell has one k-point, away from Γ, and a cutoff of 420 eV.", "Its third- and fourth-order constants were fitted to the forces in small, randomly shaken supercells, in r²SCAN and in PBEsol. HSE06 has no fit of its own. It takes r²SCAN's, with the third order multiplied by 1.02, the ratio of the two methods' cubic forces in one shaken supercell.", "The conductivity is the lattice's alone, with three-phonon, four-phonon and natural isotope scattering, and is a mean over directions unless one is named. Relaxation times were summed over a mesh of 29,791 wavevectors, except in the three lowest branches, which our own script summed over 6,000 distinct ones that crowd towards Γ. There the three- and four-phonon rates are interpolated, with the three-phonon ones near Γ calculated on meshes two and four times as fine. For longer waves than were calculated, both are taken to fall as the square of the frequency. What the full solution of the Boltzmann equation adds to the relaxation times' result was taken from a mesh of 9,261 wavevectors, and the tunnelling between branches was added."], "known_error": "This method missed our pass mark against measurements at 300 K. For 11 impurities that give few free carriers, r²SCAN's added thermal resistivity is typically off by a factor of 1.6, either way, where the mark was 1.5. The worst three are off by 2.5 to 3, and the conductivity itself typically by 22%. Of 21 pairs of their samples that differ clearly, 15 are in the right order. A twelfth impurity gave no result. It's much worse for dopants that give free carriers. For five in Si, 3C-SiC and GaN, the measured added resistivity is typically four times r²SCAN's, and can be far more, probably because the carriers' own scattering is left out. So these values aren't those of a crystal with that many free carriers. The change in the force constants is cut off beyond the nearest atoms, in every method alike. Against r²SCAN's own forces for a frozen sound wave, on ten dopants, that put the bonds' part of the scattering off by about 10% in the middle of the acoustic band, and by a typical factor of 1.5 (2.7 at worst) at the lowest frequencies tested, either way. Against published calculations of 12 defects, r²SCAN's added resistivity is within 40% for nine. For three shallow dopants it's about two to four times smaller than theirs, which we haven't explained."}, "results": {"r²SCAN": {"mean_conductivity_at_300_K_without_free_carriers_W_per_m_K": {"pure": 159, "1e17 per cm³": 156, "1e18 per cm³": 146, "1e19 per cm³": 116, "1e20 per cm³": 55.1, "1e21 per cm³": 14.2}, "defects_per_cm3_that_lower_it_by": {"a tenth": 1.5e+18, "half": 4.2e+19}, "with_1e20_defects_per_cm3": {"fall_at_300_K_percent": 65, "added_thermal_resistivity_at_300_K_m_K_per_kW": 12, "conductivity_at_300_K_with_part_of_the_scattering_W_per_m_K": {"the change of mass alone": 54.3, "the change of the bonds alone": 115}, "other_conductivities_W_per_m_K": {"at 200 K": {"pure": 285, "with_defects": 69.9}, "at 400 K": {"pure": 110, "with_defects": 46.3}, "at 600 K": {"pure": 67.1, "with_defects": 34.8}, "with boundaries that limit free paths to 20 nm, at 300 K": {"pure": 17.9, "with_defects": 13.5}, "with boundaries that limit free paths to 100 nm, at 300 K": {"pure": 46.2, "with_defects": 26.2}, "with boundaries that limit free paths to 1000 nm, at 300 K": {"pure": 95.0, "with_defects": 37.9}}, "below_which_half_of_the_heat_is_carried_by_relaxation_times_at_300_K": {"frequency_THz": {"pure": 3.1}, "free_path_nm": {"pure": 370}}, "mean_scattering_rates_of_phonons_at_300_K_per_ns": {"1 THz": {"by_the_defects": 2.1, "by_their_mass_alone": 1.5, "by_their_bonds_alone": 0.026, "in_the_pure_crystal": 0.95}, "1.5 THz": {"by_the_defects": 58, "by_their_mass_alone": 14, "by_their_bonds_alone": 0.14, "in_the_pure_crystal": 2.5}, "2 THz": {"by_the_defects": 540, "by_their_mass_alone": 180, "by_their_bonds_alone": 0.51, "in_the_pure_crystal": 5.5}, "3 THz": {"by_the_defects": 37, "by_their_mass_alone": 140, "by_their_bonds_alone": 9.8, "in_the_pure_crystal": 14}, "4 THz": {"by_the_defects": 82, "by_their_mass_alone": 76, "by_their_bonds_alone": 110, "in_the_pure_crystal": 41}, "6 THz": {"by_the_defects": 100, "by_their_mass_alone": 75, "by_their_bonds_alone": 60, "in_the_pure_crystal": 53}}}, "lowest_resonance": {"frequency_THz": 1.8}, "the_guest's_neighbours": [{"to": "4 Si", "distance_Å": 2.53, "stretching_constant_eV_per_Å2": 6.8}], "Si's_neighbours_in_the_pure_crystal": [{"to": "4 Si", "distance_Å": 2.36, "stretching_constant_eV_per_Å2": 7.8}], "principal_stiffnesses_against_moving_that_atom_alone_eV_per_Å2": {"Tl": [9.9, 9.9, 9.9], "Si in the pure crystal": [13.8, 13.8, 13.8]}}, "HSE06": {"mean_conductivity_at_300_K_without_free_carriers_W_per_m_K": {"pure": 167, "1e17 per cm³": 165, "1e18 per cm³": 153, "1e19 per cm³": 121, "1e20 per cm³": 57.0, "1e21 per cm³": 14.6}, "defects_per_cm3_that_lower_it_by": {"a tenth": 1.3e+18, "half": 4e+19}, "with_1e20_defects_per_cm3": {"fall_at_300_K_percent": 66, "added_thermal_resistivity_at_300_K_m_K_per_kW": 12, "conductivity_at_300_K_with_part_of_the_scattering_W_per_m_K": {"the change of mass alone": 56.1, "the change of the bonds alone": 122}, "other_conductivities_W_per_m_K": {"at 200 K": {"pure": 302, "with_defects": 72.3}, "at 400 K": {"pure": 116, "with_defects": 47.9}, "at 600 K": {"pure": 70.9, "with_defects": 36.2}, "with boundaries that limit free paths to 20 nm, at 300 K": {"pure": 18.1, "with_defects": 13.6}, "with boundaries that limit free paths to 100 nm, at 300 K": {"pure": 46.6, "with_defects": 26.5}, "with boundaries that limit free paths to 1000 nm, at 300 K": {"pure": 97.0, "with_defects": 38.6}}, "below_which_half_of_the_heat_is_carried_by_relaxation_times_at_300_K": {"frequency_THz": {"pure": 3.0}, "free_path_nm": {"pure": 440}}, "mean_scattering_rates_of_phonons_at_300_K_per_ns": {"1 THz": {"by_the_defects": 2.1, "by_their_mass_alone": 1.4, "by_their_bonds_alone": 0.027, "in_the_pure_crystal": 0.88}, "1.5 THz": {"by_the_defects": 58, "by_their_mass_alone": 14, "by_their_bonds_alone": 0.14, "in_the_pure_crystal": 2.3}, "2 THz": {"by_the_defects": 530, "by_their_mass_alone": 180, "by_their_bonds_alone": 0.51, "in_the_pure_crystal": 5.0}, "3 THz": {"by_the_defects": 36, "by_their_mass_alone": 140, "by_their_bonds_alone": 10, "in_the_pure_crystal": 13}, "4 THz": {"by_the_defects": 82, "by_their_mass_alone": 75, "by_their_bonds_alone": 110, "in_the_pure_crystal": 39}, "6 THz": {"by_the_defects": 100, "by_their_mass_alone": 74, "by_their_bonds_alone": 60, "in_the_pure_crystal": 56}}}, "lowest_resonance": {"frequency_THz": 1.8}, "the_guest's_neighbours": [{"to": "4 Si", "distance_Å": 2.51, "stretching_constant_eV_per_Å2": 7.4}], "Si's_neighbours_in_the_pure_crystal": [{"to": "4 Si", "distance_Å": 2.35, "stretching_constant_eV_per_Å2": 8.1}], "principal_stiffnesses_against_moving_that_atom_alone_eV_per_Å2": {"Tl": [10.2, 10.2, 10.2], "Si in the pure crystal": [14.3, 14.3, 14.3]}}, "PBEsol": {"mean_conductivity_at_300_K_without_free_carriers_W_per_m_K": {"pure": 127, "1e17 per cm³": 125, "1e18 per cm³": 117, "1e19 per cm³": 93.8, "1e20 per cm³": 47.6, "1e21 per cm³": 13.0}, "defects_per_cm3_that_lower_it_by": {"a tenth": 1.4e+18, "half": 4.8e+19}, "with_1e20_defects_per_cm3": {"fall_at_300_K_percent": 63, "added_thermal_resistivity_at_300_K_m_K_per_kW": 13, "conductivity_at_300_K_with_part_of_the_scattering_W_per_m_K": {"the change of mass alone": 46.7, "the change of the bonds alone": 94.3}, "other_conductivities_W_per_m_K": {"at 200 K": {"pure": 231, "with_defects": 61.7}, "at 400 K": {"pure": 87.3, "with_defects": 39.1}, "at 600 K": {"pure": 52.9, "with_defects": 28.8}, "with boundaries that limit free paths to 20 nm, at 300 K": {"pure": 15.3, "with_defects": 11.8}, "with boundaries that limit free paths to 100 nm, at 300 K": {"pure": 36.2, "with_defects": 22.2}, "with boundaries that limit free paths to 1000 nm, at 300 K": {"pure": 73.1, "with_defects": 32.4}}, "below_which_half_of_the_heat_is_carried_by_relaxation_times_at_300_K": {"frequency_THz": {"pure": 2.6}, "free_path_nm": {"pure": 540}}, "mean_scattering_rates_of_phonons_at_300_K_per_ns": {"1 THz": {"by_the_defects": 3.4, "by_their_mass_alone": 1.9, "by_their_bonds_alone": 0.041, "in_the_pure_crystal": 1.1}, "1.5 THz": {"by_the_defects": 430, "by_their_mass_alone": 23, "by_their_bonds_alone": 0.22, "in_the_pure_crystal": 2.8}, "2 THz": {"by_the_defects": 87, "by_their_mass_alone": 450, "by_their_bonds_alone": 0.91, "in_the_pure_crystal": 6.3}, "3 THz": {"by_the_defects": 44, "by_their_mass_alone": 72, "by_their_bonds_alone": 90, "in_the_pure_crystal": 21}, "4 THz": {"by_the_defects": 81, "by_their_mass_alone": 49, "by_their_bonds_alone": 92, "in_the_pure_crystal": 66}, "6 THz": {"by_the_defects": 87, "by_their_mass_alone": 60, "by_their_bonds_alone": 62, "in_the_pure_crystal": 84}}}, "lowest_resonance": {"frequency_THz": 1.6}, "the_guest's_neighbours": [{"to": "4 Si", "distance_Å": 2.51, "stretching_constant_eV_per_Å2": 7.0}], "Si's_neighbours_in_the_pure_crystal": [{"to": "4 Si", "distance_Å": 2.35, "stretching_constant_eV_per_Å2": 7.7}], "principal_stiffnesses_against_moving_that_atom_alone_eV_per_Å2": {"Tl": [9.5, 9.5, 9.5], "Si in the pure crystal": [13.1, 13.1, 13.1]}}}, "agreement": "At 300 K, 1e20 of these defects per cm³ lower the mean conductivity by 65% in r²SCAN, 66% in HSE06 and 63% in PBEsol. So the methods agree closely on the added resistivity, whose largest value is 1.14 times the smallest. Beside that of the Si that it replaces, the guest's mean stiffness is 28% lower in r²SCAN, 28% lower in HSE06 and 28% lower in PBEsol. In every method the change of mass alone scatters more than that of the bonds. The lowest resonance is at 1.8 THz in r²SCAN, 1.8 THz in HSE06 and 1.6 THz in PBEsol.", "structure": {"host": {"cell_in_Å": {"r²SCAN": {"a": 5.44}, "HSE06": {"a": 5.432}, "PBEsol": {"a": 5.436}}, "sites_in_r²SCAN": [["Si", "8a", 0.125, 0.125, 0.125]], "origin_choice": 2, "starting_structure": "a measured one from the Crystallography Open Database"}, "the_guest's_place_in_r²SCAN_as_fractions_of_the_cell": [0.125, 0.125, 0.125], "nearby_atoms_in_r²SCAN_in_Å_from_the_guest_with_x_along_a_and_y_in_the_plane_of_a_and_b": [["Tl", 0.0, 0.0, 0.0], ["Si", 1.46, -1.46, 1.46], ["Si", 1.46, 1.46, -1.46], ["Si", -1.46, 1.46, 1.46], ["Si", -1.46, -1.46, -1.46], ["Si", -0.01, 2.75, 2.75], ["Si", -0.02, -2.75, -2.75], ["Si", -2.75, -2.75, -0.02], ["Si", -2.75, 0.02, 2.75], ["Si", 2.75, 2.75, -0.02], ["Si", 2.75, 0.02, -2.75], ["Si", 0.02, 2.75, -2.75], ["Si", -2.75, -0.02, -2.75], ["Si", -2.75, 2.75, 0.02], ["Si", 0.02, -2.75, 2.75], ["Si", 2.75, -2.75, 0.02], ["Si", 2.75, -0.02, 2.75]]}, "notes": {"on all the methods": ["These values are for this defect alone, spread at random, with no clusters or precipitates. The higher concentrations may be far more than the crystal can dissolve.", "A charged defect comes with free carriers or with other defects that balance its charge, and their own scattering is left out, as is any heat that carriers conduct. For a shallow dopant, the free carriers can scatter more than the dopant does.", "Spin–orbit coupling is left out.", "In r²SCAN, the added resistivity at 1e20 per cm³ changes by 2.3% without the finest mesh of wavevectors, by relaxation times, and by 0.43% if the second neighbours' own force constants come from the strain alone.", "The pure crystal's own force constants and scattering rates were calculated once beforehand, in 83 core-hours, which the runs below leave out.", "VASP prints its BRMIX warning once in a charged cell's first, rough run, since that starts from neutral atoms' density. That one is harmless."]}, "run_times": ["r²SCAN relaxation in VASP, 2 runs (64 to 216 atoms): 202 to 706 s each on 32 vCPUs (AMD EPYC, Intel Xeon).", "r²SCAN relaxation in VASP (64 atoms): 37 s on 16 vCPUs (Intel Xeon).", "r²SCAN force constants in VASP (64 atoms): 395 s on 16 vCPUs (AMD EPYC).", "the change in the force constants, and the supercell's stability, 4 runs: 2 s each on 4 vCPUs (AMD EPYC).", "r²SCAN force constants in VASP, 2 runs (216 atoms): 1,059 to 1,566 s each on 32 vCPUs (AMD EPYC, Intel Xeon).", "the T-matrix, and the Boltzmann equation in phono3py, 3 runs: 402 to 408 s each on 16 vCPUs (AMD EPYC).", "the scattering's phase shifts, for any resonances, 3 runs: 89 to 111 s each on 16 vCPUs (AMD EPYC).", "HSE06 relaxation in VASP (64 atoms): 312 s on 16 vCPUs (AMD EPYC).", "HSE06 force constants in VASP (64 atoms): 801 s on 16 vCPUs (AMD EPYC).", "PBEsol relaxation in VASP (64 atoms): 41 s on 16 vCPUs (AMD EPYC).", "PBEsol force constants in VASP (64 atoms): 130 s on 16 vCPUs (Intel Xeon)."]}